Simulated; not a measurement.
{"formula": "CsOsNbO6", "space_group": "Imma", "property": "magnetic ordering temperature, exchange couplings and magnons", "method": {"name": "r²SCAN linear response, with a classical Monte Carlo", "program": "The DFT code and UppASD 6.0.2"}, "notes": ["These values belong to the calculated collinear order, which may well not be the real one, and another order would have others.", "The spins are turned slightly, with all the electrons free to relax, and the energy is mapped on E = −Σ J e·e over pairs of unit vectors, so a positive J favours parallel spins.", "The Curie–Weiss temperature is much rougher than an ordering temperature, and can have the wrong sign where couplings compete.", "A coupling's neighbours are the number of such pairs that an atom of its first site has, on average.", "An element's sites are numbered as they come in the structure.", "The values leave out spin–orbit coupling.", "The remaining notes are on the crystal's structure and ground state.", "Without a U, r²SCAN can turn an insulating oxide or halide with moments into a metal.", "The magnetic orders were compared without spin–orbit coupling, which is strong on Os, and can change which is lowest.", "r²SCAN can give a metal moments that are too large, or that the real one lacks, and can choose the wrong order."], "caution": "Some of these results are doubtful; see the notes after them.", "values": {"curie_temperature_K": 56, "mean_field_temperature_K": 202, "curie_weiss_temperature_K": 202, "model_keeps_the_order": true, "magnon_bandwidth_meV": 120, "mean_spins_with_what_they_induce_μB": {"Os": 2.0}, "chief_couplings": [{"pair": "Os–Os", "distance_Å": 3.61, "neighbours": 2, "J_meV": 27.3}, {"pair": "Os–Os", "distance_Å": 6.36, "neighbours": 4, "J_meV": 1.6}, {"pair": "Os–Os", "distance_Å": 7.23, "neighbours": 2, "J_meV": -2.7}]}, "structure": {"cell": {"a": 7.227, "b": 7.393, "c": 10.363}, "sites": [["Cs", "4e", 0, 0.25, 0.625], ["Os", "4c", 0.25, 0.25, 0.25], ["Nb", "4a", 0, 0, 0], ["O", "4e", 0, 0.25, 0.3119], ["O", "4e", 0, 0.25, 0.9362], ["O", "16j", 0.1921, 0.0693, 0.127]], "relaxed_in": "r²SCAN", "starting_structure": "a calculated one from the Alexandria database"}, "ground_state": {"method": "r²SCAN", "program": "dft", "energy_above_hull_meV_per_atom": 15, "magnetic_order": "ferromagnetic", "kind_of_order_is_decided_in_this_method": false}, "notes_on_the_results": {"notes": ["An oxide or a halide without a gap is often a false metal, whose couplings can be far from the real crystal's.", "In this calculation it is a metal. The moments on O1 (0.15 μB) and O3 (0.13 μB) count as induced, and not as spins. Induced moments are by Hirshfeld's partitioning.", "All of one atom's couplings add up to: Os +52.3 meV. The model fades them out between 12 and 24 Å, and each sum is of the faded ones, though the chief couplings are given whole.", "This order isn't quite stable in the model, but cooling it in UppASD finds nothing that is lower by a thousandth of its energy.", "In one direction its order has next to no stiffness, since its layers or chains are hardly coupled or since couplings cancel, and a lone layer or chain of such spins never quite orders. So the Monte Carlo's figure is only an estimate: the temperature at which the order spreads across the finite sample that was simulated, or across one of its layers. Whether and where the real crystal orders would depend on its anisotropy and on quantum fluctuations, which are left out.", "The magnons are from linear spin-wave theory without anisotropy, and some spins twist almost freely, at least in one direction, so no stiffness is given for the long waves. The higher magnons would be broadened by the electrons' spin flips.", "The response is on a k-mesh of 343 points, with a smearing of 0.1 eV.", "A metal's distant couplings converge slowly. In our test on 142 metals of up to 16 atoms, by the force theorem, a k-mesh 1.5 times as fine, with the couplings faded out by 36 Å, changed the mean-field temperature by a median 1%. It changed those stiffnesses and magnon speeds that we would give as values by a median 3%, and one in ten by over 14%, and it reversed the order's stability against small turns in 9 of the metals.", "The remaining notes are on the crystal's structure and ground state.", "The magnetic order is undecided, since the lowest states are too close to rank with confidence."]}, "run_times": {"this_property": ["r²SCAN single point (18 atoms, 72 k-points, spin-polarised, light settings): 7 s on 4 vCPUs (AMD EPYC).", "r²SCAN single point with exchange couplings (18 atoms, 7×7×7 k-mesh, spin-polarised): 5.1 min on 8 vCPUs (Intel Xeon).", "UppASD, classical Heisenberg Monte Carlo temperature scan with the model's ground state and spin waves (2 spins and 402 couplings per cell, supercells of some thousands of spins): 4.5 min on 2 vCPUs (AMD EPYC).", "Together these used 50 vCPU-minutes."]}}